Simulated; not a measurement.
{"formula": "CaSc4Rh5", "space_group": "P4/mmm", "property": "Bader charges", "method": {"name": "r²SCAN, with Bader's analysis of the density", "program": "our DFT code", "known_error": "In our tests on over 100 crystals, our DFT code's and VASP's mean charges of an element differed by 0.01 e in the median, and by about 0.3 e at most, in perchlorates, where our DFT code's match a calculation with all the electrons."}, "notes": ["A Bader charge is not an oxidation state: in a salt it's usually smaller, and in an alloy it also counts how the atoms share the space.", "Our own script averages the atoms' charges, and gives any maximum of the density on a bond between two like atoms of a non-metal or metalloid to those atoms.", "Electrons between the atoms, as in an electride, count as an atom's unless the density has a maximum there."], "values": {"mean_charges_e": {"Ca": 1.26, "Sc": 1.57, "Rh": -1.51}, "mean_basin_volumes_Å3": {"Ca": 12.7, "Sc": 10.1, "Rh": 23.7}}, "structure": {"cell": {"a": 3.229, "c": 16.44}, "sites": [["Ca", "1a", 0, 0, 0], ["Sc", "2g", 0, 0, 0.2059], ["Sc", "2g", 0, 0, 0.4021], ["Rh", "1d", 0.5, 0.5, 0.5], ["Rh", "2h", 0.5, 0.5, 0.1189], ["Rh", "2h", 0.5, 0.5, 0.3074]], "relaxed_in": "r²SCAN", "starting_structure": "a calculated one from the Open Quantum Materials Database"}, "ground_state": {"method": "r²SCAN", "program": "our DFT code", "energy_above_hull_meV_per_atom": 0, "magnetic_order": "none"}, "run_times": {"this_property": ["Our DFT code, r²SCAN single point with Bader charges (10 atoms, 484 k-points): 21 s on 4 vCPUs (AMD EPYC)."]}}